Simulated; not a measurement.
{"formula": "Rb2KHoF6", "space_group": "Fm-3m", "property": "phonon spectrum", "method": {"name": "harmonic phonons by finite displacements in r²SCAN", "program": "Our DFT code for the forces and phonopy 4.13 for the interpolation, with our own scripts for the force constants and sums", "known_error": "In our tests of r²SCAN, 11 of 136 crystals with a measured structure had an imaginary mode, and in 7 crystals whose lowest mode was at 20i to 73i cm⁻¹, VASP's lay within 9 cm⁻¹ of it."}, "notes": ["The force constants are from frozen waves at 8 distinct wavevectors, on a superlattice that is at least 26 Å across.", "The LO–TO splitting is from Born charges and ε∞ found by perturbation theory in our DFT code with r²SCAN.", "The zone's boundary is listed only where a wave doubles the cell.", "The dispersion's lines are in the reciprocal axes of the conventional cell, and run from Γ up to the wave that doubles the primitive cell. At ζ = 0 the longitudinal modes have their shift for that direction.", "A negative frequency is an imaginary one.", "Our tests of these vibrations against measurement had no crystal with a partly filled 4f shell in the core.", "The remaining notes are on the crystal's structure and ground state.", "Ho is calculated as trivalent, with its 4f electrons held in the core, so their moment and levels are left out. Its PAW file is pslibrary's, regenerated with an added f projector that was set by agreement with VASP.", "The gap in r²SCAN is usually too narrow, but the 4f levels that are left out, above all Pr's and Tb's, can really lie inside a wide gap, and make the real one narrower still."], "caution": "Some of these results are doubtful; see the notes after them.", "values": {"has_imaginary_modes": true, "most_imaginary_frequency_cm-1": -91, "most_imaginary_at": "Γ", "highest_frequency_cm-1": 518, "optical_frequencies_at_gamma_cm-1": [-91, -91, -91, -28, -28, -28, 17, 17, 17, 40, 40, 40, 134, 134, 134, 183, 183, 183, 198, 198, 198, 418, 418, 418, 430, 430, 518], "frequencies_at_zone_boundary_cm-1": {"X": [-89, -54, -54, -40, -40, 19, 19, 26, 36, 36, 61, 63, 74, 82, 82, 132, 132, 149, 149, 149, 199, 206, 206, 234, 419, 419, 423, 430, 466, 513], "L": [-79, -72, -72, -30, -30, -18, 28, 28, 30, 30, 36, 50, 85, 87, 87, 154, 154, 163, 163, 169, 181, 181, 193, 210, 413, 413, 435, 435, 476, 517]}, "dispersion_cm-1": {"(ζ, 0, 0)": {"ζ = 0": [-91, -91, -91, -28, -28, 0, 0, 0, 17, 17, 17, 40, 40, 40, 76, 134, 134, 183, 183, 183, 185, 198, 198, 198, 418, 418, 430, 430, 477, 518], "ζ = 1/2": [-90, -76, -76, -32, -32, 15, 15, 20, 20, 23, 53, 58, 63, 63, 90, 132, 132, 167, 168, 168, 191, 203, 203, 207, 418, 418, 428, 430, 472, 517], "ζ = 1": [-89, -54, -54, -40, -40, 19, 19, 26, 36, 36, 61, 63, 74, 82, 82, 132, 132, 149, 149, 149, 199, 206, 206, 234, 419, 419, 423, 430, 466, 513]}, "(ζ, ζ, 0)": {"ζ = 0": [-91, -91, -91, -28, -28, 0, 0, 0, 17, 17, 17, 40, 40, 40, 76, 134, 134, 183, 183, 183, 185, 198, 198, 198, 418, 418, 430, 430, 477, 518], "ζ = 1/2": [-78, -74, -73, -29, -19, -16, 18, 21, 29, 35, 42, 66, 67, 82, 90, 131, 151, 164, 167, 174, 176, 180, 207, 216, 413, 420, 428, 435, 473, 516], "ζ = 1": [-89, -54, -54, -40, -40, 19, 19, 26, 36, 36, 61, 63, 74, 82, 82, 132, 132, 149, 149, 149, 199, 206, 206, 234, 419, 419, 423, 430, 466, 513]}, "(ζ, ζ, ζ)": {"ζ = 0": [-91, -91, -91, -28, -28, 0, 0, 0, 17, 17, 17, 40, 40, 40, 76, 134, 134, 183, 183, 183, 185, 198, 198, 198, 418, 418, 430, 430, 477, 518], "ζ = 1/4": [-86, -82, -82, -28, -28, 10, 10, 23, 28, 31, 31, 47, 65, 65, 75, 141, 141, 174, 174, 176, 191, 191, 191, 203, 415, 415, 433, 433, 476, 518], "ζ = 1/2": [-79, -72, -72, -30, -30, -18, 28, 28, 30, 30, 36, 50, 85, 87, 87, 154, 154, 163, 163, 169, 181, 181, 193, 210, 413, 413, 435, 435, 476, 517]}}, "density_of_states": {"bin_width_cm-1": 40, "percent_of_modes": [14, 13, 5, 10, 14, 6, 0, 0, 0, 0, 13, 3, 3], "percent_imaginary": 19.2}, "mean_frequency_cm-1": null, "zero_point_energy_meV_per_atom": null, "vibrational_entropy_J_per_K_mol_atoms": null, "isochoric_heat_capacity_J_per_K_mol_atoms": null}, "structure": {"cell": {"a": 9.293}, "sites": [["Rb", "8c", 0.25, 0.25, 0.25], ["K", "4a", 0, 0, 0], ["Ho", "4b", 0.5, 0.5, 0.5], ["F", "24e", 0.2694, 0, 0]], "relaxed_in": "r²SCAN", "starting_structure": "a calculated one from the Open Quantum Materials Database"}, "ground_state": {"method": "r²SCAN", "program": "our DFT code", "energy_above_hull_meV_per_atom": 29, "magnetic_order_without_4f_moments": "none"}, "notes_on_the_results": {"notes": ["There are imaginary modes at 8 of the 8 wavevectors that were calculated. The lowest calculated mode is 91i cm⁻¹ at Γ. It has 100% of its kinetic energy on F. F moves furthest. So the crystal would distort at 0 K, unless zero-point motion prevents it. Heat can make such a structure stable, which harmonic phonons can't show.", "The optical frequencies at Γ are without the shift of the longitudinal modes, which takes none above the highest.", "The sums over the modes don't count as values, since they need every mode to be real. With every imaginary mode, which is 19.2% of all, taken as a real one of the same size, the sums over the zone give a mean frequency of 166 cm⁻¹, a zero-point energy of 30.9 meV per atom, and at 298 K an entropy of 43.9 and a heat capacity of 22.9 J/(K·mol of atoms). The lowest gap in the spectrum runs from 94 to 131 cm⁻¹.", "The remaining notes are on the crystal's structure and ground state.", "The crystal lies 29 meV per atom above another structure of this formula, one built by analogy with a form of Rb₂KYF₆, in space group P2_1/c."]}, "run_times": {"this_property": ["Our DFT code, r²SCAN single point, 13 runs: from 7 s (10 atoms, 4×4×4 k-mesh) to 35 s (20 atoms, 32 k-points) on 4 vCPUs (AMD EPYC), summing to 5.4 min.", "Our DFT code, r²SCAN single point, 25 runs (40 atoms, 16 k-points): 11 to 24 s each on 16 vCPUs (AMD EPYC), summing to 7.7 min.", "Our DFT code, r²SCAN DFPT permittivity and Born charges with their ground state (10 atoms, 4×4×4 k-mesh): 36 s on 4 vCPUs (AMD EPYC).", "phonopy, phonon spectrum and thermal properties from given force constants (10 atoms): 3 s on 4 vCPUs (AMD EPYC).", "phonopy, phonon density of states from given force constants (10 atoms): 4 s on 4 vCPUs (AMD EPYC).", "phonopy, phonon dispersion from given force constants (10 atoms): 2 s on 4 vCPUs (AMD EPYC).", "Together these used 2.5 vCPU-hours."]}}